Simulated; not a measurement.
{"material": "Hf0.5Zr0.5O2, as a (101) film at -1% biaxial strain", "wanted": "its permittivity, stiffness and piezoelectric constants", "series": ["Hf0.5Zr0.5O2, in a cell of 32 formula units, as a film at -1% strain: the film's plane changes", "Hf0.5Zr0.5O2, in a cell of 32 formula units, as a (101) film: the strain changes", "Fluorite oxides, in a cell of 32 formula units, as a (101) film at -1% strain: the host changes"], "method": "Plane-wave PAW DFT in our DFT code, at 0 K, in a neutral periodic cell of 32 formula units, Hf16Zr16O64, with a smooth cutoff centred at 570 eV (510 in HSE06). Structures were searched with the learned potential PET-MAD, and relaxed on the forces of r²SCAN+rVV10. The cations are in one fixed quasi-random arrangement. The film is a bulk cell with no surfaces, whose plane is held at this strain from the same composition's stress-free polar phase (positive is tensile). It can stretch and shear out of that plane. The other phases are clamped to that plane, each in the lowest of the orientations that fit it best. One that wasn't found may last in an orientation that fits less well. Values in r²SCAN, PBEsol and LDA are each relaxed again in that functional, on its own lattice. Gaps are between the last filled and the first empty level on four k-points that include Γ, after a search for lower electronic states, and HSE06's are on the r²SCAN+rVV10 structures. Optical permittivities and Born charges are by perturbation theory, on k-points that our DFT code refines. The ions' harmonic response, the stiffness and the Berry phases are by finite differences on the k-point (¼, ¼, ¼).", "definitions": "Permittivities are relative and at fixed strain, stiffnesses are at fixed field, and piezoelectric constants are the proper ones. All are those of one domain, with no part from moving walls, hopping defects or a change of phase. Axes 1, 2 and 3 are x, y and z, which lie along or near each cell's a, b and c. In the polar phase a is the long axis, and c points along the polarisation as counted from the fluorite structure. The tetragonal phase has a cell like the fluorite's, and its fourfold axis is that of its largest shift, which is usually a. d33f is along the normal of the film, with the plane across it clamped. A mean is a third of the trace. Stiffnesses are the slopes of the stress in the strained state, and C13 is that of σ3. The effective polar frequency is that at which one vibration with all the Born charges' strength would give the ions' part of the permittivity. The shifts are means along axis 3, for a field or a strain along it, and linearity is tested only there. Coordinations are Hoppe's effective ones.", "known_errors": ["Mean errors of r²SCAN+rVV10 against measurements at room temperature, with marks that were set beforehand: monoclinic and polar fluorites' static permittivity, 17% on 4 values (mark 25%); bulk yttria-stabilised zirconia's static permittivity, 21% on 4 values (mark 20%) and 44% on 1 change with doping, which misses; doped tetragonal and cubic films' static permittivity, 41% on 6 values (mark 25%), which misses; yttria-stabilised zirconia's optical permittivity, 9% on 1 value (mark 10%).", "For HfO2 and its alloys alone, the sizes were off by these amounts: static permittivity −31 to +145% (8 values).", "For ZrO2 and its alloys alone, the sizes were off by these amounts: static permittivity −11 to +27% (6 values); optical permittivity +9% (1 value).", "Laboratories differ by up to about half on these permittivities. Stiffnesses, piezoelectric constants, strained films and uncompensated vacancies weren't checked against measurements.", "Against denser k-meshes, in one or two doped cells, the semilocal permittivities, stiffnesses and e33 moved by 0.2% at most, and the shears' e by under 2%, but the one k-point splits tetragonal HfO2's two equal principal values by up to 6%.", "In 16 polar cells VASP, along our DFT code's patterns of shifts, differed on average by 2.9% in the ions' part of ε33, 3.7% in e33 and 0.6% in C33.", "In 3 doped hafnias, the standard deviation between two or three quasi-random arrangements was 0 to 2% in the monoclinic phase's mean static permittivity, 1 to 5% in the polar one's, 18 to 39% in the tetragonal one's and 7 to 43% in e33.", "In 5 doped zirconias, the standard deviation between two or three quasi-random arrangements was 0 to 1% in the monoclinic phase's mean static permittivity, 1 to 10% in the polar one's, 2 to 7% in the tetragonal one's and 3 to 32% in e33."], "phases": {"polar orthorhombic (Pca2₁)": {"mean_static_permittivity": {"r²SCAN+rVV10": 22.2, "r²SCAN": 22.9, "PBEsol": 23.5, "LDA": 22.1}, "static_permittivity_normal_to_the_film": {"r²SCAN+rVV10": 22.2, "r²SCAN": 22.8, "PBEsol": 23.2, "LDA": 21.8}, "static_permittivity_11_22_33": {"r²SCAN+rVV10": [19.7, 23.4, 23.4], "r²SCAN": [20.2, 24.3, 24.2], "PBEsol": [20.9, 25.3, 24.2], "LDA": [19.8, 23.8, 22.7]}, "mean_optical_permittivity": {"r²SCAN+rVV10": 4.9, "r²SCAN": 4.88, "PBEsol": 5.33, "LDA": 5.34}, "e33_C_per_m2": {"r²SCAN+rVV10": -1.65, "r²SCAN": -1.48, "PBEsol": -1.57, "LDA": -1.76}, "e31_C_per_m2": {"r²SCAN+rVV10": -1.49, "r²SCAN": -1.73, "PBEsol": -1.43, "LDA": -1.16}, "e32_C_per_m2": {"r²SCAN+rVV10": -1.8, "r²SCAN": -1.79, "PBEsol": -1.72, "LDA": -1.67}, "e15_C_per_m2": {"r²SCAN+rVV10": -0.23, "r²SCAN": -0.28, "PBEsol": -0.23, "LDA": -0.17}, "e24_C_per_m2": {"r²SCAN+rVV10": 0.67, "r²SCAN": 0.67, "PBEsol": 0.71, "LDA": 0.72}, "d33f_pm_per_V": {"r²SCAN+rVV10": -4.46, "r²SCAN": -5.0, "PBEsol": -4.5, "LDA": -3.86}, "C11_C22_C33_GPa": {"r²SCAN+rVV10": [418, 401, 392], "r²SCAN": [397, 401, 398], "PBEsol": [402, 385, 378], "LDA": [438, 403, 388]}, "C23_C13_C12_GPa": {"r²SCAN+rVV10": [134, 125, 170], "r²SCAN": [134, 117, 160], "PBEsol": [132, 125, 166], "LDA": [140, 142, 187]}, "C44_C55_C66_GPa": {"r²SCAN+rVV10": [97, 101, 142], "r²SCAN": [95, 94, 137], "PBEsol": [90, 94, 134], "LDA": [95, 103, 145]}, "gap_eV": {"r²SCAN+rVV10": 4.6, "r²SCAN": 4.6, "PBEsol": 4.05, "LDA": 4.07, "HSE06": 5.74}, "lattice_constants_A": {"r²SCAN+rVV10": [5.248, 4.989, 5.058], "r²SCAN": [5.264, 5.0, 5.075], "PBEsol": [5.241, 4.984, 5.052], "LDA": [5.197, 4.947, 5.009]}, "what_explains_them_in_r²SCAN+rVV10": {"angles_deg": [90.0, 88.9, 90.0], "volume_per_cation_site_A3": 33.11, "density_g_per_cm3": 8.368, "by_element": {"Hf": {"coordination": 6.8, "bond_A": 2.126, "bader_charge_e": 2.73, "mean_born_charge_e": 5.25, "shift_against_O_pm_per_MV_per_cm": 0.72, "shift_against_O_pm_per_percent_of_strain": -1.13}, "Zr": {"coordination": 6.8, "bond_A": 2.139, "bader_charge_e": 2.69, "mean_born_charge_e": 5.33, "shift_against_O_pm_per_MV_per_cm": 0.76, "shift_against_O_pm_per_percent_of_strain": -1.19}, "O": {"coordination": 3.4, "bond_A": 2.131, "bader_charge_e": -1.35, "mean_born_charge_e": -2.64}}, "mean_stress_in_the_plane_GPa": -4.1, "anions'_mean_polar_shift_A": 0.296, "effective_polar_frequency_per_cm": 318, "ions'_part_of_the_permittivity_33": {"linear": 18.6, "between fields of ±1 MV/cm": 18.6}, "with_the_ions_clamped": {"e33_C_per_m2": 0.65, "C33_GPa": 445}, "ions'_part_of_e33_C_per_m2": {"linear": -2.29, "between strains of ±0.5%": -2.3}}}, "tetragonal (P4₂/nmc)": {"orientation": "It has its fourfold axis at about 45° to the film's normal.", "mean_static_permittivity": {"r²SCAN+rVV10": 49.6, "r²SCAN": 59.5, "PBEsol": 52.7, "LDA": 41.2}, "static_permittivity_normal_to_the_film": {"r²SCAN+rVV10": 45.9, "r²SCAN": 55.1, "PBEsol": 48.8, "LDA": 38.1}, "static_permittivity's_principal_values": {"r²SCAN+rVV10": [17.5, 61.0, 70.3], "r²SCAN": [17.4, 73.9, 87.4], "PBEsol": [18.7, 64.6, 74.7], "LDA": [19.1, 49.5, 54.9]}, "mean_optical_permittivity": {"r²SCAN+rVV10": 4.94, "r²SCAN": 4.91, "PBEsol": 5.38, "LDA": 5.41}, "gap_eV": {"r²SCAN+rVV10": 4.84, "r²SCAN": 4.85, "PBEsol": 4.23, "LDA": 4.15, "HSE06": 5.97}, "lattice_constants_A": {"r²SCAN+rVV10": [5.199, 4.989, 5.08], "r²SCAN": [5.224, 5.0, 5.092], "PBEsol": [5.183, 4.984, 5.073], "LDA": [5.117, 4.947, 5.033]}, "share_of_Hf_and_Zr_with_eight_bonds_of_those_that_vacancies_allow": {"r²SCAN+rVV10": 1.0, "r²SCAN": 1.0, "PBEsol": 1.0, "LDA": 1.0}, "what_explains_them_in_r²SCAN+rVV10": {"angles_deg": [90.0, 89.2, 90.0], "volume_per_cation_site_A3": 32.94, "density_g_per_cm3": 8.411, "by_element": {"Hf": {"coordination": 6.6, "bond_A": 2.135, "bader_charge_e": 2.74, "mean_born_charge_e": 5.33, "shift_against_O_pm_per_MV_per_cm": 2.62}, "Zr": {"coordination": 6.7, "bond_A": 2.147, "bader_charge_e": 2.7, "mean_born_charge_e": 5.41, "shift_against_O_pm_per_MV_per_cm": 2.43}, "O": {"coordination": 3.3, "bond_A": 2.141, "bader_charge_e": -1.36, "mean_born_charge_e": -2.68}}, "mean_stress_in_the_plane_GPa": -3.9, "anions'_mean_tetragonal_shift_along_a_b_c_A": [0.26, 0.0, 0.0], "effective_polar_frequency_per_cm": 199, "ions'_part_of_the_permittivity_33": {"linear": 65.1, "between fields of ±1 MV/cm": 64.7}}}, "monoclinic (P2₁/c)": {"orientation": "It has its long axis (when stress-free) at about 45° to the film's normal, its twofold axis in the film's plane and the normal within its acute angle.", "mean_static_permittivity": {"r²SCAN+rVV10": 42.9, "r²SCAN": 46.9, "PBEsol": 37.7, "LDA": 30.2}, "static_permittivity_normal_to_the_film": {"r²SCAN+rVV10": 32.0, "r²SCAN": 31.6, "PBEsol": 29.0, "LDA": 25.8}, "static_permittivity's_principal_values": {"r²SCAN+rVV10": [16.5, 27.1, 85.0], "r²SCAN": [17.0, 28.4, 95.3], "PBEsol": [17.4, 27.7, 68.0], "LDA": [16.7, 25.0, 48.9]}, "mean_optical_permittivity": {"r²SCAN+rVV10": 4.7, "r²SCAN": 4.67, "PBEsol": 5.11, "LDA": 5.13}, "gap_eV": {"r²SCAN+rVV10": 4.92, "r²SCAN": 4.91, "PBEsol": 4.33, "LDA": 4.34, "HSE06": 6.06}, "lattice_constants_A": {"r²SCAN+rVV10": [5.487, 4.989, 5.175], "r²SCAN": [5.515, 5.0, 5.186], "PBEsol": [5.481, 4.984, 5.172], "LDA": [5.417, 4.947, 5.135]}, "what_explains_them_in_r²SCAN+rVV10": {"angles_deg": [90.1, 85.2, 90.1], "volume_per_cation_site_A3": 35.29, "density_g_per_cm3": 7.851, "by_element": {"Hf": {"coordination": 6.0, "bond_A": 2.1, "bader_charge_e": 2.73, "mean_born_charge_e": 5.29, "shift_against_O_pm_per_MV_per_cm": 3.86}, "Zr": {"coordination": 6.1, "bond_A": 2.119, "bader_charge_e": 2.69, "mean_born_charge_e": 5.35, "shift_against_O_pm_per_MV_per_cm": 3.63}, "O": {"coordination": 3.1, "bond_A": 2.113, "bader_charge_e": -1.36, "mean_born_charge_e": -2.66}}, "mean_stress_in_the_plane_GPa": 1.2, "effective_polar_frequency_per_cm": 212, "ions'_part_of_the_permittivity_33": {"linear": 73.7, "between fields of ±1 MV/cm": 78.4}}}}, "changes": {"from": "Hf0.5Zr0.5O2, as a (101) film at 0% biaxial strain", "the polar phase's static permittivity normal to the film": {"r²SCAN+rVV10": 0.2, "r²SCAN": 0.2, "PBEsol": 0.2, "LDA": 0.1, "methods_agree_on_the_sign": "too close to tell"}, "the polar phase's e33, in C/m²": {"r²SCAN+rVV10": -0.13, "r²SCAN": -0.1, "PBEsol": -0.13, "LDA": -0.14, "methods_agree_on_the_sign": "yes"}, "the polar phase's d33 with its plane clamped, in pm/V": {"r²SCAN+rVV10": -0.75, "r²SCAN": -0.89, "PBEsol": -0.78, "LDA": -0.68, "methods_agree_on_the_sign": "yes"}, "the tetragonal phase's static permittivity normal to the film, with its fourfold axis at about 45° to the film's normal": {"r²SCAN+rVV10": -2.5, "r²SCAN": -4.7, "PBEsol": -2.2, "LDA": -0.6, "methods_agree_on_the_sign": "yes"}}, "r²SCAN+rVV10_structure_of_the_polar_phase": {"cell_A": [[10.496, 0.004, 0.092], [0.0, 9.979, 0.0], [0.1, 0.004, 10.116]], "fractional_positions": {"Hf": "0.9838 0.9911 0.9997; 0.9837 0.9906 0.4999; 0.0169 0.7602 0.2508; 0.9835 0.4910 0.4992; 0.0162 0.2597 0.7497; 0.7334 0.7582 0.4997; 0.7336 0.2590 0.5001; 0.5164 0.7593 0.7497; 0.5161 0.7594 0.2499; 0.4833 0.4912 0.9995; 0.4835 0.4915 0.4997; 0.5163 0.2603 0.7501; 0.2665 0.9896 0.2500; 0.2338 0.7594 0.0002; 0.2337 0.7589 0.4995; 0.2335 0.2583 0.9991", "Zr": "0.0161 0.7594 0.7499; 0.9851 0.4915 0.0004; 0.0165 0.2585 0.2502; 0.7662 0.9912 0.7501; 0.7665 0.9900 0.2512; 0.7337 0.7583 0.0002; 0.7658 0.4905 0.7499; 0.7661 0.4910 0.2510; 0.7344 0.2590 0.0000; 0.4837 0.9914 0.0000; 0.4843 0.9909 0.5004; 0.5156 0.2596 0.2505; 0.2660 0.9906 0.7507; 0.2664 0.4910 0.7502; 0.2662 0.4914 0.2501; 0.2335 0.2581 0.5001", "O": "0.8682 0.8555 0.8754; 0.8827 0.8537 0.6240; 0.8688 0.8528 0.3757; 0.8845 0.8537 0.1254; 0.9351 0.5879 0.8163; 0.8158 0.5884 0.5653; 0.9361 0.5880 0.3164; 0.8150 0.5880 0.0662; 0.8686 0.3540 0.8740; 0.8831 0.3529 0.6242; 0.8677 0.3542 0.3758; 0.8832 0.3538 0.1249; 0.9353 0.0886 0.8175; 0.8151 0.0882 0.5651; 0.9359 0.0865 0.3176; 0.8154 0.0876 0.0669; 0.6171 0.8950 0.8744; 0.6331 0.8943 0.6249; 0.6178 0.8938 0.3753; 0.6324 0.8953 0.1256; 0.6845 0.6627 0.8158; 0.5658 0.6603 0.5676; 0.6848 0.6630 0.3170; 0.5643 0.6606 0.0683; 0.6169 0.3957 0.8751; 0.6325 0.3955 0.6246; 0.6178 0.3954 0.3762; 0.6323 0.3968 0.1247; 0.6841 0.1630 0.8154; 0.5651 0.1617 0.5676; 0.6854 0.1622 0.3179; 0.5654 0.1613 0.0670; 0.3680 0.8530 0.8749; 0.3828 0.8518 0.6247; 0.3676 0.8535 0.3744; 0.3820 0.8528 0.1253; 0.4358 0.5878 0.8169; 0.3155 0.5885 0.5656; 0.4360 0.5881 0.3172; 0.3153 0.5889 0.0655; 0.3683 0.3536 0.8750; 0.3840 0.3539 0.6248; 0.3680 0.3552 0.3751; 0.3829 0.3539 0.1236; 0.4349 0.0883 0.8155; 0.3148 0.0874 0.5661; 0.4347 0.0866 0.3152; 0.3141 0.0884 0.0672; 0.1179 0.8956 0.8762; 0.1329 0.8956 0.6241; 0.1183 0.8960 0.3752; 0.1331 0.8966 0.1254; 0.1850 0.6621 0.8185; 0.0662 0.6605 0.5660; 0.1853 0.6636 0.3166; 0.0657 0.6621 0.0686; 0.1179 0.3942 0.8747; 0.1316 0.3961 0.6247; 0.1174 0.3958 0.3750; 0.1341 0.3948 0.1242; 0.1848 0.1630 0.8161; 0.0644 0.1601 0.5682; 0.1854 0.1613 0.3161; 0.0653 0.1610 0.0654"}}, "notes_on_the_results": {"doubts": ["In every method the monoclinic cell lies 34 to 36% of the way from the pure phase to the tetragonal phase, so its permittivity can be far from an undistorted one's."]}, "run_times": ["one phase's search with PET-MAD, and its r²SCAN+rVV10 relaxations in our DFT code, 3 runs (96 atoms): 60 to 85 s each on 4 vCPUs (AMD EPYC).", "one phase's r²SCAN+rVV10 relaxations in our DFT code as a clamped film, with starts and steps from PET-MAD, 3 runs (96 atoms): 64 to 259 s each on 8 vCPUs (Intel Xeon).", "r²SCAN+rVV10 relaxations and responses to fields and strains, for 3 phases, in our DFT code (96 atoms): 8,813 s on 16 vCPUs (Intel Xeon).", "the phases relaxed again in r²SCAN, in our DFT code, with steps from PET-MAD (96 atoms): 276 s on 8 vCPUs (Intel Xeon).", "r²SCAN relaxations and responses to fields and strains, for 3 phases, in our DFT code (96 atoms): 2,325 s on 16 vCPUs (AMD EPYC).", "the phases relaxed again in PBEsol, in our DFT code, with steps from PET-MAD (96 atoms): 201 s on 8 vCPUs (Intel Xeon).", "PBEsol relaxations and responses to fields and strains, for 3 phases, in our DFT code (96 atoms): 3,330 s on 16 vCPUs (Intel Xeon).", "the phases relaxed again in LDA, in our DFT code, with steps from PET-MAD (96 atoms): 135 s on 8 vCPUs (Intel Xeon).", "LDA relaxations and responses to fields and strains, for 3 phases, in our DFT code (96 atoms): 1,308 s on 16 vCPUs (AMD EPYC).", "HSE06 single points in our DFT code, with a search for lower electronic states (96 atoms): 1,511 s on 16 vCPUs (Intel Xeon)."]}